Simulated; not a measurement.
{"material": "amorphous Ti₀.₇Ta₀.₃O₁.₅₆N₀.₃₉ on 4H-SiC", "family": "amorphous insulators on GaN and silicon carbide", "design": {"channel": "4H-SiC", "host": "Ti", "guest": "Ta", "share": 0.3, "nitrogen": 0.2}, "what": "one periodic stack of amorphous Ti₀.₇Ta₀.₃O₁.₅₆N₀.₃₉ and 4H-SiC(0001), with two interfaces", "formula": "Ta10Ti23C120H24N14O62Si120", "method": "Quenched from the melt with the learned potential PET-MAD, and partly relaxed in r²SCAN with the channel's inner planes held. The barriers use this stack's line-up, HSE06 edges for the channel, and dielectric-dependent PBE0 edges for the vibrating glass. The channel is two mirrored halves, whose backs are capped with hydrogen and face each other across a gap.", "check_against_measurements": {"summary": "Barriers for holes were compared with 18 photoemission values from three groups, mostly of simple oxides on GaN. A change of insulator within one group's values was 0.63 eV off, against 1.03 eV for predicting no change, but among the metal oxides alone it was hardly better than predicting no change. Barriers for electrons failed the same check (1.6 eV off, no better than no change), and oxynitrides, the interface's own dipole and the other properties are unchecked.", "properties": {"barrier for holes": {"bar": "missed, with an error in a change of 0.63 eV, where 0.5 was allowed and predicting no change gives 1.03", "least_change_taken_as_resolved": "0.65 eV"}}, "failed": {"barrier for electrons": "an error in a change of 1.63 eV, against a bar of 0.50 and 1.60 for predicting no change"}}, "known_limit": "Against 12 measured cases on GaN and SiC, ten of this method's conduction edges were within about 0.8 eV, as often high as low. MgO's was about 3 eV too low, and that of an oxide of Al and Ti 1.5 eV too high. So a change in the barrier for electrons between insulators was no better than predicting none.", "caveats": ["By our own rule, a cell is partly crystallised if its cations' strongest Bragg peak is over half a perfect crystal's. Glassy ones have 0.15 to 0.4 of it, and some lie between.", "The hybrid's gaps of these glasses can miss those of real films by about 2 eV either way. Silica's is 9.9 eV against a measured 8.9 (Afanas'ev and Stesmans, 2000), and MgO's barriers on GaN are 2.3 eV for holes and 0.1 for electrons, against a measured 1.2 and 2.8 (Supardan and colleagues, 2019)."], "quench_ps": 13.8, "partly_crystallised": false, "strongest_bragg_peak_of_the_cations": 0.277, "barriers_ev": {"electrons": -0.653, "holes": 1.284}, "r2scan_gap_at_one_k_point_ev": 1.8, "largest_force_left_ev_angstrom": 0.034, "structure_from_learned_potential": {"lattice_angstrom": [[9.228, 5.328, 0.0], [-9.228, 5.328, 0.0], [0.0, 0.0, 42.989]], "sites_fractional": [["Si", 0.9961, 0.5036, 0.6377], ["Si", 0.1619, 0.8355, 0.6378], ["Si", 0.9953, 0.0047, 0.6379], ["Si", 0.1636, 0.3345, 0.638], ["Si", 0.3322, 0.6697, 0.6383], ["Si", 0.3312, 0.1715, 0.6377], ["Si", 0.4959, 0.5022, 0.6383], ["Si", 0.6602, 0.8333, 0.6374], ["Si", 0.4981, 0.0031, 0.6374], ["Si", 0.6667, 0.3386, 0.6368], ["Si", 0.829, 0.673, 0.638], ["Si", 0.831, 0.1727, 0.6379], ["C", 0.1648, 0.6694, 0.624], ["C", 0.3305, 0.003, 0.6239], ["C", 0.1634, 0.168, 0.623], ["C", 0.3296, 0.5014, 0.6233], ["C", 0.4964, 0.8363, 0.6228], ["C", 0.4985, 0.3365, 0.6233], ["C", 0.6616, 0.6673, 0.6226], ["C", 0.8288, 0.0031, 0.6234], ["C", 0.6644, 0.1698, 0.6228], ["C", 0.832, 0.5064, 0.6228], ["C", 0.9973, 0.8384, 0.6233], ["C", 0.9989, 0.3373, 0.623], ["Si", 0.1664, 0.6669, 0.5794], ["Si", 0.3327, 0.0005, 0.5793], ["Si", 0.1659, 0.1666, 0.579], ["Si", 0.3326, 0.5002, 0.5793], ["Si", 0.4994, 0.8337, 0.579], ["Si", 0.4998, 0.3341, 0.5791], ["Si", 0.6656, 0.6664, 0.579], ["Si", 0.8326, 0.0005, 0.5793], ["Si", 0.6664, 0.1669, 0.5789], ["Si", 0.8331, 0.5014, 0.579], ["Si", 0.9994, 0.8344, 0.5792], ["Si", 0.0, 0.3341, 0.5791], ["C", 0.1667, 0.5, 0.5644], ["C", 0.3333, 0.8333, 0.5644], ["C", 0.1667, 1.0, 0.5644], ["C", 0.3333, 0.3333, 0.5644], ["C", 0.5, 0.6667, 0.5644], ["C", 0.5, 0.1667, 0.5644], ["C", 0.6667, 0.5, 0.5644], ["C", 0.8333, 0.8333, 0.5644], ["C", 0.6667, 1.0, 0.5644], ["C", 0.8333, 0.3333, 0.5644], ["C", 0.0, 0.6667, 0.5644], ["C", 0.0, 0.1667, 0.5644], ["Si", 0.1667, 0.5, 0.5203], ["Si", 0.3333, 0.8333, 0.5203], ["Si", 0.1667, 1.0, 0.5203], ["Si", 0.3333, 0.3333, 0.5203], ["Si", 0.5, 0.6667, 0.5203], ["Si", 0.5, 0.1667, 0.5203], ["Si", 0.6667, 0.5, 0.5203], ["Si", 0.8333, 0.8333, 0.5203], ["Si", 0.6667, 1.0, 0.5203], ["Si", 0.8333, 0.3333, 0.5203], ["Si", 0.0, 0.6667, 0.5203], ["Si", 0.0, 0.1667, 0.5203], ["C", 0.1667, 0.6667, 0.5057], ["C", 0.3333, 0.0, 0.5057], ["C", 0.1667, 0.1667, 0.5057], ["C", 0.3333, 0.5, 0.5057], ["C", 0.5, 0.8333, 0.5057], ["C", 0.5, 0.3333, 0.5057], ["C", 0.6667, 0.6667, 0.5057], ["C", 0.8333, 0.0, 0.5057], ["C", 0.6667, 0.1667, 0.5057], ["C", 0.8333, 0.5, 0.5057], ["C", 0.0, 0.8333, 0.5057], ["C", 0.0, 0.3333, 0.5057], ["Si", 0.1667, 0.6667, 0.4618], ["Si", 0.3333, 0.0, 0.4618], ["Si", 0.1667, 0.1667, 0.4618], ["Si", 0.3333, 0.5, 0.4618], ["Si", 0.5, 0.8333, 0.4618], ["Si", 0.5, 0.3333, 0.4618], ["Si", 0.6667, 0.6667, 0.4618], ["Si", 0.8333, 0.0, 0.4618], ["Si", 0.6667, 0.1667, 0.4618], ["Si", 0.8333, 0.5, 0.4618], ["Si", 0.0, 0.8333, 0.4618], ["Si", 0.0, 0.3333, 0.4618], ["C", 1.0, 0.5, 0.4472], ["C", 0.1667, 0.8333, 0.4472], ["C", 0.0, 0.0, 0.4472], ["C", 0.1667, 0.3333, 0.4472], ["C", 0.3333, 0.6667, 0.4472], ["C", 0.3333, 0.1667, 0.4472], ["C", 0.5, 0.5, 0.4472], ["C", 0.6667, 0.8333, 0.4472], ["C", 0.5, 1.0, 0.4472], ["C", 0.6667, 0.3333, 0.4472], ["C", 0.8333, 0.6667, 0.4472], ["C", 0.8333, 0.1667, 0.4472], ["Si", 1.0, 0.5, 0.4032], ["Si", 0.1667, 0.8333, 0.4032], ["Si", 0.0, 0.0, 0.4032], ["Si", 0.1667, 0.3333, 0.4032], ["Si", 0.3333, 0.6667, 0.4032], ["Si", 0.3333, 0.1667, 0.4032], ["Si", 0.5, 0.5, 0.4032], ["Si", 0.6667, 0.8333, 0.4032], ["Si", 0.5, 1.0, 0.4032], ["Si", 0.6667, 0.3333, 0.4032], ["Si", 0.8333, 0.6667, 0.4032], ["Si", 0.8333, 0.1667, 0.4032], ["C", 0.1667, 0.6667, 0.3885], ["C", 0.3333, 0.0, 0.3885], ["C", 0.1667, 0.1667, 0.3885], ["C", 0.3333, 0.5, 0.3885], ["C", 0.5, 0.8333, 0.3885], ["C", 0.5, 0.3333, 0.3885], ["C", 0.6667, 0.6667, 0.3885], ["C", 0.8333, 0.0, 0.3885], ["C", 0.6667, 0.1667, 0.3885], ["C", 0.8333, 0.5, 0.3885], ["C", 0.0, 0.8333, 0.3885], ["C", 0.0, 0.3333, 0.3885], ["H", 0.1667, 0.6667, 0.3636], ["H", 0.3333, 0.0, 0.3636], ["H", 0.1667, 0.1667, 0.3636], ["H", 0.3333, 0.5, 0.3636], ["H", 0.5, 0.8333, 0.3636], ["H", 0.5, 0.3333, 0.3636], ["H", 0.6667, 0.6667, 0.3636], ["H", 0.8333, 0.0, 0.3636], ["H", 0.6667, 0.1667, 0.3636], ["H", 0.8333, 0.5, 0.3636], ["H", 0.0, 0.8333, 0.3636], ["H", 0.0, 0.3333, 0.3636], ["Si", 0.9964, 0.4987, 0.9976], ["Si", 0.1673, 0.8338, 0.999], ["Si", 0.0043, 0.0017, 0.0004], ["Si", 0.1698, 0.3398, 0.9993], ["Si", 0.3386, 0.6661, 0.9984], ["Si", 0.3357, 0.1727, 0.0007], ["Si", 0.5028, 0.5032, 0.0021], ["Si", 0.6706, 0.8357, 0.0016], ["Si", 0.497, 0.9979, 0.9994], ["Si", 0.6639, 0.3364, 0.9989], ["Si", 0.8356, 0.6677, 0.0018], ["Si", 0.8335, 0.163, 0.9981], ["C", 0.1683, 0.6668, 0.0127], ["C", 0.332, 0.0015, 0.014], ["C", 0.1675, 0.1706, 0.0142], ["C", 0.3354, 0.5021, 0.0152], ["C", 0.502, 0.8344, 0.0145], ["C", 0.501, 0.3357, 0.016], ["C", 0.6695, 0.6691, 0.0158], ["C", 0.8371, 0.0016, 0.0149], ["C", 0.6667, 0.1674, 0.0122], ["C", 0.8324, 0.4997, 0.0144], ["C", 0.0032, 0.8344, 0.0147], ["C", 0.9985, 0.3326, 0.013], ["Si", 0.1669, 0.6666, 0.0576], ["Si", 0.3329, 1.0, 0.0583], ["Si", 0.1668, 0.1677, 0.0584], ["Si", 0.3333, 0.5004, 0.0587], ["Si", 0.4999, 0.8333, 0.0584], ["Si", 0.5003, 0.3337, 0.0591], ["Si", 0.6671, 0.667, 0.0592], ["Si", 0.8342, 0.0007, 0.0587], ["Si", 0.6669, 0.167, 0.0575], ["Si", 0.8331, 0.4995, 0.0583], ["Si", 0.001, 0.8335, 0.0588], ["Si", 0.9995, 0.3331, 0.0577], ["C", 0.1667, 0.5, 0.0731], ["C", 0.3333, 0.8333, 0.0731], ["C", 0.1667, 1.0, 0.0731], ["C", 0.3333, 0.3333, 0.0731], ["C", 0.5, 0.6667, 0.0731], ["C", 0.5, 0.1667, 0.0731], ["C", 0.6667, 0.5, 0.0731], ["C", 0.8333, 0.8333, 0.0731], ["C", 0.6667, 1.0, 0.0731], ["C", 0.8333, 0.3333, 0.0731], ["C", 0.0, 0.6667, 0.0731], ["C", 0.0, 0.1667, 0.0731], ["Si", 0.1667, 0.5, 0.1171], ["Si", 0.3333, 0.8333, 0.1171], ["Si", 0.1667, 1.0, 0.1171], ["Si", 0.3333, 0.3333, 0.1171], ["Si", 0.5, 0.6667, 0.1171], ["Si", 0.5, 0.1667, 0.1171], ["Si", 0.6667, 0.5, 0.1171], ["Si", 0.8333, 0.8333, 0.1171], ["Si", 0.6667, 1.0, 0.1171], ["Si", 0.8333, 0.3333, 0.1171], ["Si", 0.0, 0.6667, 0.1171], ["Si", 0.0, 0.1667, 0.1171], ["C", 0.1667, 0.6667, 0.1318], ["C", 0.3333, 0.0, 0.1318], ["C", 0.1667, 0.1667, 0.1318], ["C", 0.3333, 0.5, 0.1318], ["C", 0.5, 0.8333, 0.1318], ["C", 0.5, 0.3333, 0.1318], ["C", 0.6667, 0.6667, 0.1318], ["C", 0.8333, 0.0, 0.1318], ["C", 0.6667, 0.1667, 0.1318], ["C", 0.8333, 0.5, 0.1318], ["C", 0.0, 0.8333, 0.1318], ["C", 0.0, 0.3333, 0.1318], ["Si", 0.1667, 0.6667, 0.1757], ["Si", 0.3333, 0.0, 0.1757], ["Si", 0.1667, 0.1667, 0.1757], ["Si", 0.3333, 0.5, 0.1757], ["Si", 0.5, 0.8333, 0.1757], ["Si", 0.5, 0.3333, 0.1757], ["Si", 0.6667, 0.6667, 0.1757], ["Si", 0.8333, 0.0, 0.1757], ["Si", 0.6667, 0.1667, 0.1757], ["Si", 0.8333, 0.5, 0.1757], ["Si", 0.0, 0.8333, 0.1757], ["Si", 0.0, 0.3333, 0.1757], ["C", 1.0, 0.5, 0.1902], ["C", 0.1667, 0.8333, 0.1902], ["C", 0.0, 0.0, 0.1902], ["C", 0.1667, 0.3333, 0.1902], ["C", 0.3333, 0.6667, 0.1902], ["C", 0.3333, 0.1667, 0.1902], ["C", 0.5, 0.5, 0.1902], ["C", 0.6667, 0.8333, 0.1902], ["C", 0.5, 1.0, 0.1902], ["C", 0.6667, 0.3333, 0.1902], ["C", 0.8333, 0.6667, 0.1902], ["C", 0.8333, 0.1667, 0.1902], ["Si", 1.0, 0.5, 0.2343], ["Si", 0.1667, 0.8333, 0.2343], ["Si", 0.0, 0.0, 0.2343], ["Si", 0.1667, 0.3333, 0.2343], ["Si", 0.3333, 0.6667, 0.2343], ["Si", 0.3333, 0.1667, 0.2343], ["Si", 0.5, 0.5, 0.2343], ["Si", 0.6667, 0.8333, 0.2343], ["Si", 0.5, 1.0, 0.2343], ["Si", 0.6667, 0.3333, 0.2343], ["Si", 0.8333, 0.6667, 0.2343], ["Si", 0.8333, 0.1667, 0.2343], ["C", 0.1667, 0.6667, 0.249], ["C", 0.3333, 0.0, 0.249], ["C", 0.1667, 0.1667, 0.249], ["C", 0.3333, 0.5, 0.249], ["C", 0.5, 0.8333, 0.249], ["C", 0.5, 0.3333, 0.249], ["C", 0.6667, 0.6667, 0.249], ["C", 0.8333, 0.0, 0.249], ["C", 0.6667, 0.1667, 0.249], ["C", 0.8333, 0.5, 0.249], ["C", 0.0, 0.8333, 0.249], ["C", 0.0, 0.3333, 0.249], ["H", 0.1667, 0.6667, 0.2738], ["H", 0.3333, 0.0, 0.2738], ["H", 0.1667, 0.1667, 0.2738], ["H", 0.3333, 0.5, 0.2738], ["H", 0.5, 0.8333, 0.2738], ["H", 0.5, 0.3333, 0.2738], ["H", 0.6667, 0.6667, 0.2738], ["H", 0.8333, 0.0, 0.2738], ["H", 0.6667, 0.1667, 0.2738], ["H", 0.8333, 0.5, 0.2738], ["H", 0.0, 0.8333, 0.2738], ["H", 0.0, 0.3333, 0.2738], ["O", 0.6516, 0.2025, 0.7286], ["O", 0.7601, 0.1369, 0.8965], ["O", 0.529, 0.1911, 0.7865], ["Ti", 0.1309, 0.8371, 0.717], ["O", 0.1529, 0.556, 0.7852], ["O", 0.8302, 0.6979, 0.6754], ["O", 0.1656, 0.2307, 0.7305], ["O", 0.166, 0.8364, 0.959], ["O", 0.837, 0.0138, 0.7285], ["O", 0.0045, 0.5266, 0.8659], ["O", 0.1784, 0.0136, 0.9038], ["Ti", 0.3468, 0.3297, 0.7029], ["O", 0.7475, 0.584, 0.8547], ["O", 0.3475, 0.6743, 0.6763], ["Ti", 0.9382, 0.6699, 0.8601], ["O", 0.5476, 0.9933, 0.8476], ["Ta", 0.6587, 0.2275, 0.8753], ["Ti", 0.4881, 0.0329, 0.7164], ["O", 0.3339, 0.1908, 0.6759], ["O", 0.075, 0.6958, 0.8271], ["O", 0.3364, 0.5127, 0.732], ["N", 0.7819, 0.8289, 0.7899], ["Ta", 0.4835, 0.8156, 0.8732], ["O", 0.4291, 0.6171, 0.8945], ["Ti", 0.8289, 0.3568, 0.6992], ["Ti", 0.4866, 0.6595, 0.7], ["N", 0.9772, 0.8546, 0.8442], ["O", 0.0926, 0.364, 0.8402], ["N", 0.837, 0.8397, 0.9158], ["Ti", 0.3324, 0.8198, 0.9378], ["N", 0.9751, 0.4937, 0.9585], ["O", 0.4859, 0.2042, 0.9053], ["Ti", 0.8528, 0.2172, 0.8033], ["O", 0.6207, 0.5326, 0.9107], ["O", 0.3482, 0.1973, 0.9631], ["Ti", 0.1737, 0.3819, 0.7534], ["O", 0.8225, 0.4818, 0.7347], ["N", 0.5071, 0.2181, 0.848], ["Ti", 0.1397, 0.5603, 0.8352], ["O", 0.3065, 0.9947, 0.7265], ["Ta", 0.7899, 0.0019, 0.9253], ["O", 0.9581, 0.6904, 0.7795], ["Ti", 0.9551, 0.2322, 0.8738], ["O", 0.6875, 0.8359, 0.9634], ["Ti", 0.4527, 0.0541, 0.8197], ["O", 0.9586, 0.8232, 0.7295], ["Ti", 0.1388, 0.2161, 0.8154], ["O", 0.2717, 0.985, 0.8433], ["O", 0.4751, 0.3204, 0.7318], ["Ti", 0.8311, 0.8913, 0.8331], ["O", 0.3818, 0.8903, 0.8986], ["O", 0.1486, 0.6933, 0.7378], ["Ta", 0.9814, 0.5094, 0.916], ["O", 0.9866, 0.6998, 0.9056], ["O", 0.4765, 0.5137, 0.8348], ["Ti", 0.3249, 0.1391, 0.8711], ["O", 0.9999, 0.346, 0.7289], ["O", 0.1515, 0.8319, 0.6757], ["O", 0.1294, 0.0561, 0.7987], ["N", 0.309, 0.888, 0.7922], ["O", 0.8036, 0.2578, 0.8446], ["Ti", 0.477, 0.539, 0.794], ["Ta", 0.6244, 0.3421, 0.7583], ["Ti", 0.3181, 0.7543, 0.7689], ["O", 0.6833, 0.3432, 0.6748], ["O", 0.9789, 0.0135, 0.6769], ["O", 0.9769, 0.4956, 0.6758], ["O", 0.0183, 0.2449, 0.7839], ["O", 0.1954, 0.635, 0.9139], ["O", 0.6001, 0.8813, 0.9129], ["O", 0.1851, 0.3669, 0.9619], ["Ta", 0.651, 0.87, 0.7642], ["O", 0.4689, 0.9724, 0.962], ["Ta", 0.0347, 0.8831, 0.9284], ["O", 0.4982, 0.0077, 0.6756], ["Ta", 0.486, 0.3386, 0.9347], ["N", 0.4767, 0.7203, 0.7846], ["O", 0.017, 0.9952, 0.9624], ["Ti", 0.7939, 0.6992, 0.7621], ["N", 0.6343, 0.5148, 0.7779], ["O", 0.8398, 0.6791, 0.9631], ["O", 0.1591, 0.3148, 0.6762], ["O", 0.0621, 0.3755, 0.9059], ["Ta", 0.9766, 0.1737, 0.705], ["Ti", 0.1239, 0.884, 0.8129], ["O", 0.3196, 0.6875, 0.8476], ["O", 0.7779, 0.3924, 0.8986], ["Ti", 0.5888, 0.6013, 0.8687], ["Ti", 0.8081, 0.8321, 0.7005], ["O", 0.8449, 0.3734, 0.7856], ["O", 0.7066, 0.0536, 0.7867], ["N", 0.6646, 0.7293, 0.7333], ["N", 0.4759, 0.498, 0.6787], ["O", 0.827, 0.1316, 0.9603], ["O", 0.2898, 0.3752, 0.7889], ["N", 0.6538, 0.7951, 0.8572], ["O", 0.4865, 0.8763, 0.7372], ["N", 0.6492, 0.814, 0.677], ["Ti", 0.9812, 0.5483, 0.7643], ["Ti", 0.7006, 0.686, 0.9396], ["O", 0.5176, 0.5146, 0.9639], ["O", 0.9231, 0.0978, 0.8347], ["O", 0.2353, 0.2213, 0.8521], ["O", 0.6399, 0.3439, 0.9616], ["O", 0.9649, 0.1023, 0.8982], ["Ta", 0.267, 0.4976, 0.9266], ["N", 0.3493, 0.6642, 0.9584], ["O", 0.3358, 0.3601, 0.9152], ["N", 0.8453, 0.1976, 0.678]]}, "structure_after_r2scan": {"lattice_angstrom": [[9.228, 5.328, 0.0], [-9.228, 5.328, 0.0], [0.0, 0.0, 42.989]], "sites_fractional": [["Si", 0.9967, 0.5009, 0.6376], ["Si", 0.1627, 0.8326, 0.6377], ["Si", 0.9962, 0.0019, 0.6377], ["Si", 0.1642, 0.3318, 0.6379], ["Si", 0.3332, 0.6672, 0.6383], ["Si", 0.3316, 0.1684, 0.6373], ["Si", 0.4965, 0.4994, 0.6381], ["Si", 0.6614, 0.8305, 0.6377], ["Si", 0.4983, 0.0001, 0.6371], ["Si", 0.6669, 0.3355, 0.6366], ["Si", 0.8301, 0.6696, 0.6375], ["Si", 0.8316, 0.1697, 0.6379], ["C", 0.1655, 0.6668, 0.624], ["C", 0.3309, 0.0004, 0.6238], ["C", 0.164, 0.1658, 0.6229], ["C", 0.3299, 0.4991, 0.6233], ["C", 0.4975, 0.8338, 0.6228], ["C", 0.4991, 0.334, 0.6232], ["C", 0.6627, 0.6651, 0.6226], ["C", 0.8296, 0.0006, 0.6236], ["C", 0.6649, 0.1672, 0.6229], ["C", 0.8324, 0.5035, 0.6227], ["C", 0.9983, 0.836, 0.6232], ["C", 0.9994, 0.335, 0.6232], ["Si", 0.1665, 0.6663, 0.5794], ["Si", 0.3327, 0.0, 0.5792], ["Si", 0.1659, 0.1661, 0.579], ["Si", 0.3326, 0.4998, 0.5793], ["Si", 0.4997, 0.8332, 0.579], ["Si", 0.5001, 0.3338, 0.5791], ["Si", 0.6656, 0.6659, 0.579], ["Si", 0.8324, 0.0, 0.5793], ["Si", 0.6666, 0.1665, 0.5789], ["Si", 0.8331, 0.5009, 0.579], ["Si", 0.9997, 0.8341, 0.5791], ["Si", 0.0002, 0.3337, 0.5792], ["C", 0.1667, 0.5, 0.5644], ["C", 0.3333, 0.8333, 0.5644], ["C", 0.1667, 1.0, 0.5644], ["C", 0.3333, 0.3333, 0.5644], ["C", 0.5, 0.6667, 0.5644], ["C", 0.5, 0.1667, 0.5644], ["C", 0.6667, 0.5, 0.5644], ["C", 0.8333, 0.8333, 0.5644], ["C", 0.6667, 1.0, 0.5644], ["C", 0.8333, 0.3333, 0.5644], ["C", 0.0, 0.6667, 0.5644], ["C", 0.0, 0.1667, 0.5644], ["Si", 0.1667, 0.5, 0.5203], ["Si", 0.3333, 0.8333, 0.5203], ["Si", 0.1667, 1.0, 0.5203], ["Si", 0.3333, 0.3333, 0.5203], ["Si", 0.5, 0.6667, 0.5203], ["Si", 0.5, 0.1667, 0.5203], ["Si", 0.6667, 0.5, 0.5203], ["Si", 0.8333, 0.8333, 0.5203], ["Si", 0.6667, 1.0, 0.5203], ["Si", 0.8333, 0.3333, 0.5203], ["Si", 0.0, 0.6667, 0.5203], ["Si", 0.0, 0.1667, 0.5203], ["C", 0.1667, 0.6667, 0.5057], ["C", 0.3333, 0.0, 0.5057], ["C", 0.1667, 0.1667, 0.5057], ["C", 0.3333, 0.5, 0.5057], ["C", 0.5, 0.8333, 0.5057], ["C", 0.5, 0.3333, 0.5057], ["C", 0.6667, 0.6667, 0.5057], ["C", 0.8333, 0.0, 0.5057], ["C", 0.6667, 0.1667, 0.5057], ["C", 0.8333, 0.5, 0.5057], ["C", 0.0, 0.8333, 0.5057], ["C", 0.0, 0.3333, 0.5057], ["Si", 0.1667, 0.6667, 0.4618], ["Si", 0.3333, 0.0, 0.4618], ["Si", 0.1667, 0.1667, 0.4618], ["Si", 0.3333, 0.5, 0.4618], ["Si", 0.5, 0.8333, 0.4618], ["Si", 0.5, 0.3333, 0.4618], ["Si", 0.6667, 0.6667, 0.4618], ["Si", 0.8333, 0.0, 0.4618], ["Si", 0.6667, 0.1667, 0.4618], ["Si", 0.8333, 0.5, 0.4618], ["Si", 0.0, 0.8333, 0.4618], ["Si", 0.0, 0.3333, 0.4618], ["C", 1.0, 0.5, 0.4472], ["C", 0.1667, 0.8333, 0.4472], ["C", 0.0, 0.0, 0.4472], ["C", 0.1667, 0.3333, 0.4472], ["C", 0.3333, 0.6667, 0.4472], ["C", 0.3333, 0.1667, 0.4472], ["C", 0.5, 0.5, 0.4472], ["C", 0.6667, 0.8333, 0.4472], ["C", 0.5, 1.0, 0.4472], ["C", 0.6667, 0.3333, 0.4472], ["C", 0.8333, 0.6667, 0.4472], ["C", 0.8333, 0.1667, 0.4472], ["Si", 1.0, 0.5, 0.4032], ["Si", 0.1667, 0.8333, 0.4032], ["Si", 0.0, 0.0, 0.4032], ["Si", 0.1667, 0.3333, 0.4032], ["Si", 0.3333, 0.6667, 0.4032], ["Si", 0.3333, 0.1667, 0.4032], ["Si", 0.5, 0.5, 0.4032], ["Si", 0.6667, 0.8333, 0.4032], ["Si", 0.5, 1.0, 0.4032], ["Si", 0.6667, 0.3333, 0.4032], ["Si", 0.8333, 0.6667, 0.4032], ["Si", 0.8333, 0.1667, 0.4032], ["C", 0.1667, 0.6667, 0.3885], ["C", 0.3333, 0.0, 0.3885], ["C", 0.1667, 0.1667, 0.3885], ["C", 0.3333, 0.5, 0.3885], ["C", 0.5, 0.8333, 0.3885], ["C", 0.5, 0.3333, 0.3885], ["C", 0.6667, 0.6667, 0.3885], ["C", 0.8333, 0.0, 0.3885], ["C", 0.6667, 0.1667, 0.3885], ["C", 0.8333, 0.5, 0.3885], ["C", 0.0, 0.8333, 0.3885], ["C", 0.0, 0.3333, 0.3885], ["H", 0.1667, 0.6667, 0.3636], ["H", 0.3333, 0.0, 0.3636], ["H", 0.1667, 0.1667, 0.3636], ["H", 0.3333, 0.5, 0.3636], ["H", 0.5, 0.8333, 0.3636], ["H", 0.5, 0.3333, 0.3636], ["H", 0.6667, 0.6667, 0.3636], ["H", 0.8333, 0.0, 0.3636], ["H", 0.6667, 0.1667, 0.3636], ["H", 0.8333, 0.5, 0.3636], ["H", 0.0, 0.8333, 0.3636], ["H", 0.0, 0.3333, 0.3636], ["Si", 0.9977, 0.4961, 0.998], ["Si", 0.1678, 0.8313, 0.9995], ["Si", 0.0035, 0.9991, 0.9998], ["Si", 0.1703, 0.3367, 0.9998], ["Si", 0.3396, 0.6643, 0.999], ["Si", 0.3362, 0.1693, 0.0007], ["Si", 0.5025, 0.5, 0.0017], ["Si", 0.6717, 0.8334, 0.0012], ["Si", 0.4975, 0.9952, 0.9993], ["Si", 0.6649, 0.3339, 0.9991], ["Si", 0.8363, 0.6654, 0.0015], ["Si", 0.8345, 0.161, 0.9984], ["C", 0.169, 0.6649, 0.0129], ["C", 0.3329, 0.9993, 0.0141], ["C", 0.1677, 0.1673, 0.0138], ["C", 0.3361, 0.4997, 0.0153], ["C", 0.5037, 0.8328, 0.0145], ["C", 0.5012, 0.3334, 0.0158], ["C", 0.6696, 0.6664, 0.0154], ["C", 0.8375, 0.9993, 0.0149], ["C", 0.6673, 0.1652, 0.0121], ["C", 0.8335, 0.498, 0.0143], ["C", 0.0032, 0.8328, 0.0145], ["C", 0.9995, 0.3305, 0.0133], ["Si", 0.167, 0.6662, 0.0577], ["Si", 0.333, 0.9997, 0.0583], ["Si", 0.1665, 0.1669, 0.0582], ["Si", 0.3336, 0.5001, 0.0588], ["Si", 0.5005, 0.833, 0.0584], ["Si", 0.5002, 0.3333, 0.059], ["Si", 0.667, 0.6664, 0.059], ["Si", 0.8343, 0.0002, 0.0586], ["Si", 0.6668, 0.1664, 0.0575], ["Si", 0.8331, 0.4993, 0.0583], ["Si", 0.0009, 0.8333, 0.0586], ["Si", 0.9995, 0.3326, 0.0578], ["C", 0.1667, 0.5, 0.0731], ["C", 0.3333, 0.8333, 0.0731], ["C", 0.1667, 1.0, 0.0731], ["C", 0.3333, 0.3333, 0.0731], ["C", 0.5, 0.6667, 0.0731], ["C", 0.5, 0.1667, 0.0731], ["C", 0.6667, 0.5, 0.0731], ["C", 0.8333, 0.8333, 0.0731], ["C", 0.6667, 1.0, 0.0731], ["C", 0.8333, 0.3333, 0.0731], ["C", 0.0, 0.6667, 0.0731], ["C", 0.0, 0.1667, 0.0731], ["Si", 0.1667, 0.5, 0.1171], ["Si", 0.3333, 0.8333, 0.1171], ["Si", 0.1667, 1.0, 0.1171], ["Si", 0.3333, 0.3333, 0.1171], ["Si", 0.5, 0.6667, 0.1171], ["Si", 0.5, 0.1667, 0.1171], ["Si", 0.6667, 0.5, 0.1171], ["Si", 0.8333, 0.8333, 0.1171], ["Si", 0.6667, 1.0, 0.1171], ["Si", 0.8333, 0.3333, 0.1171], ["Si", 0.0, 0.6667, 0.1171], ["Si", 0.0, 0.1667, 0.1171], ["C", 0.1667, 0.6667, 0.1318], ["C", 0.3333, 0.0, 0.1318], ["C", 0.1667, 0.1667, 0.1318], ["C", 0.3333, 0.5, 0.1318], ["C", 0.5, 0.8333, 0.1318], ["C", 0.5, 0.3333, 0.1318], ["C", 0.6667, 0.6667, 0.1318], ["C", 0.8333, 0.0, 0.1318], ["C", 0.6667, 0.1667, 0.1318], ["C", 0.8333, 0.5, 0.1318], ["C", 0.0, 0.8333, 0.1318], ["C", 0.0, 0.3333, 0.1318], ["Si", 0.1667, 0.6667, 0.1757], ["Si", 0.3333, 0.0, 0.1757], ["Si", 0.1667, 0.1667, 0.1757], ["Si", 0.3333, 0.5, 0.1757], ["Si", 0.5, 0.8333, 0.1757], ["Si", 0.5, 0.3333, 0.1757], ["Si", 0.6667, 0.6667, 0.1757], ["Si", 0.8333, 0.0, 0.1757], ["Si", 0.6667, 0.1667, 0.1757], ["Si", 0.8333, 0.5, 0.1757], ["Si", 0.0, 0.8333, 0.1757], ["Si", 0.0, 0.3333, 0.1757], ["C", 1.0, 0.5, 0.1902], ["C", 0.1667, 0.8333, 0.1902], ["C", 0.0, 0.0, 0.1902], ["C", 0.1667, 0.3333, 0.1902], ["C", 0.3333, 0.6667, 0.1902], ["C", 0.3333, 0.1667, 0.1902], ["C", 0.5, 0.5, 0.1902], ["C", 0.6667, 0.8333, 0.1902], ["C", 0.5, 1.0, 0.1902], ["C", 0.6667, 0.3333, 0.1902], ["C", 0.8333, 0.6667, 0.1902], ["C", 0.8333, 0.1667, 0.1902], ["Si", 1.0, 0.5, 0.2343], ["Si", 0.1667, 0.8333, 0.2343], ["Si", 0.0, 0.0, 0.2343], ["Si", 0.1667, 0.3333, 0.2343], ["Si", 0.3333, 0.6667, 0.2343], ["Si", 0.3333, 0.1667, 0.2343], ["Si", 0.5, 0.5, 0.2343], ["Si", 0.6667, 0.8333, 0.2343], ["Si", 0.5, 1.0, 0.2343], ["Si", 0.6667, 0.3333, 0.2343], ["Si", 0.8333, 0.6667, 0.2343], ["Si", 0.8333, 0.1667, 0.2343], ["C", 0.1667, 0.6667, 0.249], ["C", 0.3333, 0.0, 0.249], ["C", 0.1667, 0.1667, 0.249], ["C", 0.3333, 0.5, 0.249], ["C", 0.5, 0.8333, 0.249], ["C", 0.5, 0.3333, 0.249], ["C", 0.6667, 0.6667, 0.249], ["C", 0.8333, 0.0, 0.249], ["C", 0.6667, 0.1667, 0.249], ["C", 0.8333, 0.5, 0.249], ["C", 0.0, 0.8333, 0.249], ["C", 0.0, 0.3333, 0.249], ["H", 0.1667, 0.6667, 0.2738], ["H", 0.3333, 0.0, 0.2738], ["H", 0.1667, 0.1667, 0.2738], ["H", 0.3333, 0.5, 0.2738], ["H", 0.5, 0.8333, 0.2738], ["H", 0.5, 0.3333, 0.2738], ["H", 0.6667, 0.6667, 0.2738], ["H", 0.8333, 0.0, 0.2738], ["H", 0.6667, 0.1667, 0.2738], ["H", 0.8333, 0.5, 0.2738], ["H", 0.0, 0.8333, 0.2738], ["H", 0.0, 0.3333, 0.2738], ["O", 0.6477, 0.1879, 0.728], ["O", 0.7821, 0.1353, 0.8978], ["O", 0.5298, 0.1775, 0.7862], ["Ti", 0.135, 0.8217, 0.717], ["O", 0.1623, 0.5393, 0.7841], ["O", 0.8314, 0.69, 0.6752], ["O", 0.1673, 0.2214, 0.7302], ["O", 0.1654, 0.8303, 0.9596], ["O", 0.8409, 0.0062, 0.729], ["O", 0.0179, 0.5171, 0.8663], ["O", 0.1827, 0.9927, 0.9035], ["Ti", 0.3438, 0.3236, 0.7016], ["O", 0.7559, 0.5644, 0.8535], ["O", 0.3508, 0.6711, 0.6763], ["Ti", 0.9478, 0.6558, 0.8593], ["O", 0.5591, 0.9778, 0.8479], ["Ta", 0.6669, 0.2118, 0.8762], ["Ti", 0.4907, 0.0143, 0.7163], ["O", 0.3338, 0.1854, 0.6755], ["O", 0.0799, 0.6768, 0.8258], ["O", 0.3386, 0.5041, 0.732], ["N", 0.79, 0.8151, 0.7899], ["Ta", 0.4941, 0.7997, 0.8739], ["O", 0.4391, 0.6125, 0.8962], ["Ti", 0.8284, 0.3497, 0.6984], ["Ti", 0.4886, 0.6563, 0.7], ["N", 0.9883, 0.8387, 0.8437], ["O", 0.1033, 0.35, 0.8408], ["N", 0.8393, 0.8242, 0.9146], ["Ti", 0.3321, 0.8119, 0.9382], ["N", 0.9797, 0.4878, 0.9587], ["O", 0.4922, 0.1943, 0.9052], ["Ti", 0.8607, 0.2026, 0.804], ["O", 0.6266, 0.5201, 0.9106], ["O", 0.349, 0.1879, 0.9628], ["Ti", 0.1802, 0.3717, 0.7542], ["O", 0.8186, 0.4621, 0.7354], ["N", 0.5162, 0.1984, 0.8479], ["Ti", 0.1488, 0.5449, 0.8352], ["O", 0.3114, 0.979, 0.7267], ["Ta", 0.8078, 0.9992, 0.9269], ["O", 0.9643, 0.6713, 0.7783], ["Ti", 0.9687, 0.2202, 0.8743], ["O", 0.6923, 0.8318, 0.963], ["Ti", 0.4652, 0.039, 0.8198], ["O", 0.9646, 0.8111, 0.7291], ["Ti", 0.1477, 0.1969, 0.8147], ["O", 0.2837, 0.9667, 0.8428], ["O", 0.4672, 0.3077, 0.7318], ["Ti", 0.8427, 0.8769, 0.8333], ["O", 0.3935, 0.8764, 0.8989], ["O", 0.153, 0.6756, 0.7367], ["Ta", 0.9855, 0.4974, 0.9164], ["O", 0.9898, 0.6867, 0.9056], ["O", 0.482, 0.494, 0.836], ["Ti", 0.3305, 0.1183, 0.8712], ["O", 0.002, 0.3369, 0.73], ["O", 0.1527, 0.8246, 0.6756], ["O", 0.1369, 0.0373, 0.7981], ["N", 0.3154, 0.8705, 0.7913], ["O", 0.8125, 0.2431, 0.8453], ["Ti", 0.4835, 0.5248, 0.795], ["Ta", 0.6149, 0.3241, 0.7569], ["Ti", 0.324, 0.735, 0.7679], ["O", 0.6833, 0.3378, 0.6746], ["O", 0.98, 0.0083, 0.6769], ["O", 0.9768, 0.4909, 0.6758], ["O", 0.0267, 0.2286, 0.7845], ["O", 0.1996, 0.6247, 0.9143], ["O", 0.6244, 0.882, 0.9106], ["O", 0.1875, 0.3614, 0.9623], ["Ta", 0.6597, 0.8565, 0.7646], ["O", 0.4679, 0.9656, 0.9619], ["Ta", 0.0337, 0.8687, 0.9286], ["O", 0.4988, 0.9999, 0.6753], ["Ta", 0.4876, 0.3276, 0.9345], ["N", 0.4831, 0.7047, 0.7845], ["O", 0.0084, 0.9888, 0.961], ["Ti", 0.7997, 0.6828, 0.7625], ["N", 0.6384, 0.5017, 0.7777], ["O", 0.8427, 0.6757, 0.9627], ["O", 0.1607, 0.311, 0.6763], ["O", 0.0715, 0.3665, 0.9064], ["Ta", 0.9773, 0.1664, 0.7055], ["Ti", 0.1411, 0.8679, 0.8119], ["O", 0.3282, 0.6724, 0.8474], ["O", 0.7839, 0.3806, 0.8985], ["Ti", 0.6036, 0.5851, 0.8681], ["Ti", 0.8136, 0.8229, 0.7004], ["O", 0.8607, 0.3606, 0.7869], ["O", 0.7113, 0.0401, 0.7871], ["N", 0.6744, 0.7201, 0.7333], ["N", 0.4765, 0.4945, 0.6786], ["O", 0.831, 0.1312, 0.9606], ["O", 0.2976, 0.3597, 0.7888], ["N", 0.6625, 0.7769, 0.856], ["O", 0.4915, 0.8562, 0.7363], ["N", 0.6528, 0.809, 0.6775], ["Ti", 0.9852, 0.5276, 0.7632], ["Ti", 0.6997, 0.6779, 0.9389], ["O", 0.5152, 0.5075, 0.9632], ["O", 0.934, 0.083, 0.8354], ["O", 0.2437, 0.2004, 0.8517], ["O", 0.6429, 0.341, 0.9616], ["O", 0.9809, 0.0922, 0.8993], ["Ta", 0.2735, 0.491, 0.9275], ["N", 0.3526, 0.6616, 0.9589], ["O", 0.3395, 0.352, 0.9152], ["N", 0.8458, 0.1907, 0.6782]]}, "definitions": "The barrier for holes is the channel's valence edge less the insulator's, and that for electrons is the insulator's conduction edge less the channel's. By our own rule, the glass's valence edge passes over one filled level for every 20 anions, which in oxides usually puts it 0.2 to 0.7 eV under the highest, and with nitrogen can put it further. Its conduction edge passes over up to as many empty levels that are spread over fewer than ten atoms.", "run_times": ["r²SCAN and HSE06 on the channel's crystal (8 atoms): 8 s on 16 vCPUs (Intel Xeon).", "melt, quench and vibrations of the glass with PET-MAD, 6 runs (109 atoms): 1,966 to 2,389 s each on 4 vCPUs (AMD EPYC).", "r²SCAN relaxation of the glass in the DFT code, 6 runs (109 atoms): 270 to 823 s each on 16 vCPUs (AMD EPYC).", "levels of the glass in the DFT code, once with HSE06 and twice with dielectric-dependent PBE0, 6 runs (109 atoms): 324 to 640 s each on 16 vCPUs (AMD EPYC, Intel Xeon).", "melt and quench of the insulator on the channel with PET-MAD, 10 runs (277 atoms): 812 to 1,460 s each on 16 vCPUs (AMD EPYC, Intel Xeon).", "r²SCAN relaxation of the stack in the DFT code, 10 runs (373 atoms): 227 to 1,441 s each on 16 vCPUs (AMD EPYC, Intel Xeon)."]}